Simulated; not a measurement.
{"formula": "Sr2Mg3AlSn4", "space_group": "P-4m2", "property": "Bader charges", "method": {"name": "r²SCAN, with Bader's analysis of the density", "program": "our DFT code", "known_error": "In our tests on over 100 crystals, our DFT code's and VASP's mean charges of an element differed by 0.01 e in the median, and by about 0.3 e at most, in perchlorates, where our DFT code's match a calculation with all the electrons."}, "notes": ["Sites are numbered by element in the order of the structure's list, and are given only where an element's atoms differ by 0.05 e or more.", "A Bader charge is not an oxidation state: in a salt it's usually smaller, and in an alloy it also counts how the atoms share the space.", "Our own script averages the atoms' charges, and gives any maximum of the density on a bond between two like atoms of a non-metal or metalloid to those atoms.", "Electrons between the atoms, as in an electride, count as an atom's unless the density has a maximum there.", "The values leave out spin–orbit coupling."], "values": {"mean_charges_e": {"Sr": 1.4, "Mg": 1.46, "Al": 0.63, "Sn": -1.95}, "charges_of_unlike_sites_e": {"Sn1": -1.65, "Sn2": -1.64, "Sn3": -2.27}, "mean_basin_volumes_Å3": {"Sr": 22.4, "Mg": 7.9, "Al": 20.2, "Sn": 46.7}}, "structure": {"cell": {"a": 4.852, "c": 11.707}, "sites": [["Sr", "2g", 0, 0.5, 0.2585], ["Mg", "1a", 0, 0, 0], ["Mg", "2g", 0, 0.5, 0.6313], ["Al", "1b", 0.5, 0.5, 0], ["Sn", "1c", 0.5, 0.5, 0.5], ["Sn", "1d", 0, 0, 0.5], ["Sn", "2g", 0, 0.5, 0.868]], "relaxed_in": "r²SCAN", "starting_structure": "a calculated one from the Alexandria database"}, "ground_state": {"method": "r²SCAN", "program": "our DFT code", "energy_above_hull_meV_per_atom": 58, "magnetic_order": "none"}, "run_times": {"this_property": ["Our DFT code, r²SCAN single point with Bader charges (10 atoms, 294 k-points): 29 s on 4 vCPUs (AMD EPYC)."]}}